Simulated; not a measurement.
{"formula": "C6H7K2NO9S", "space_group": "P-1", "property": "spin–orbit splittings at the band edges", "method": {"name": "r²SCAN with spin–orbit coupling", "program": "dft", "known_error": "In our tests on 11 semiconductors with no atom heavier than tellurium, r²SCAN's split-off energies were typically 5% under the measured ones (in Carrier and Wei, arXiv:cond-mat/0403409), while its gaps are usually too narrow, and its spin splittings have had only one test against measurement (Sakano et al., arXiv:1205.3005)."}, "notes": ["The bands, and so the gap, were made self-consistent with spin–orbit coupling, with no atom moved.", "The crystal has an inversion, which with time reversal keeps every level twofold, so no band's spins are split.", "Coordinates of k are in the reciprocal axes of the conventional cell.", "The remaining notes are on the crystal's structure and ground state.", "The gap in r²SCAN+rVV10 is typically 20 to 30% too narrow, by our tests."], "values": {"r²SCAN_gap_without_the_coupling_eV": 2.08, "r²SCAN_gap_with_the_coupling_eV": 2.08, "valence_top_at": "near k = (0.5, −0.5, 0.46)", "conduction_bottom_at": "near k = (0.5, −0.5, 0.46)", "valence_spin_splitting_meV": 0, "valence_spin_splitting_coefficient_α_eV_Å": 0, "conduction_spin_splitting_meV": 0, "conduction_spin_splitting_coefficient_α_eV_Å": 0}, "structure": {"cell": {"a": 6.906, "b": 7.328, "c": 12.307, "alpha": 105.8, "beta": 92.28, "gamma": 97.17}, "sites": [["K", "2i", 0.0765, 0.3024, 0.3629], ["K", "2i", 0.3074, 0.8145, 0.3608], ["C", "2i", 0.2332, 0.6599, 0.0278], ["C", "2i", 0.249, 0.7437, 0.9411], ["C", "2i", 0.2455, 0.4634, 0.0071], ["C", "2i", 0.2772, 0.6368, 0.8285], ["C", "2i", 0.2796, 0.3525, 0.8989], ["C", "2i", 0.2978, 0.4392, 0.8139], ["O", "2i", 0.0494, 0.3416, 0.5945], ["O", "2i", 0.0832, 0.0644, 0.6606], ["O", "2i", 0.2084, 0.4747, 0.1933], ["O", "2i", 0.2158, 0.198, 0.0719], ["O", "2i", 0.2842, 0.7119, 0.7464], ["O", "2i", 0.299, 0.1427, 0.5211], ["O", "2i", 0.3514, 0.3374, 0.7093], ["O", "2i", 0.3423, 0.6138, 0.5198], ["O", "2i", 0.3614, 0.0801, 0.2507], ["N", "2i", 0.2232, 0.3756, 0.0946], ["H", "2i", 0.2081, 0.7433, 0.1118], ["H", "2i", 0.2357, 0.894, 0.9556], ["H", "2i", 0.2948, 0.2026, 0.8834], ["H", "2i", 0.3227, 0.6257, 0.5999], ["H", "2i", 0.302, 0.1082, 0.1849], ["H", "2i", 0.4817, 0.6507, 0.519], ["H", "2i", 0.5022, 0.861, 0.7465], ["S", "2i", 0.1794, 0.2105, 0.6144]], "relaxed_in": "r²SCAN+rVV10", "starting_structure": "a measured one from the Crystallography Open Database"}, "ground_state": {"method": "r²SCAN+rVV10", "program": "dft", "energy_above_hull_meV_per_atom": 279, "magnetic_order": "none"}, "notes_on_the_results": {"notes": ["Without the coupling, neither edge is a threefold level that lies clear of the other bands, so no split-off energy is given."]}, "run_times": {"this_property": ["r²SCAN single point, 2 runs (52 atoms): 12 s (18 k-points) and 22 s (72 k-points) on 16 vCPUs (AMD EPYC).", "r²SCAN single point with band energies, 2 runs (52 atoms, 18 k-points): 11 s (bands at 7 k-points) and 37 s (bands at 89 k-points) on 16 vCPUs (AMD EPYC).", "r²SCAN+SOC single point with band energies (52 atoms, 18 k-points, with a search for the band edges over many further k-points): 53 s on 16 vCPUs (AMD EPYC).", "Together these used 36 vCPU-minutes."]}}